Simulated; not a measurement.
{"material": "amorphous Ge₂₆Si₇Te₆₇", "family": "selector and phase-change alloys", "design": {"base": "Te", "second": "Ge", "second_percent": 26, "third": "Si", "third_percent": 7, "fourth": null, "fourth_percent": 0}, "nominal_atomic_percent": {"Ge": 26.0, "Si": 7.0, "Te": 67.0}, "method": "One cell of this glass, which learned potentials quenched from the melt and DFT then relaxed. One cell's values scatter about the glass's. The melts were cooled under a load, which was chosen to bring six trial glasses near their measured densities. So fast a quench leaves more disorder than a real glass has, and the composition may really crystallise or unmix. VASP then calculated the cells in r²SCAN+rVV10 at one k-point, without spin. A learned potential proposes how the ions follow a strain or a field, and directions in which it slides are pinned. That can leave one cell's modulus a fifth too high. The moduli are Voigt's averages, an upper bound. Neighbours are counted within 0.4 Å of the sum of their covalent radii but not across four-membered rings, and their means are over the atoms. The mean bond length averages each kind of bond's median. The formation energy is from the elements' crystals and molecules, with no correction. The electrons' responses are plain r²SCAN's. The spectrum is of independent electrons on a finer mesh, with the empty bands raised by HSE06's shift. Tauc's line is fitted where α is 100,000 to 400,000 per cm. The index is at 1550 nm, from that spectrum alone. The index leaves out the defects' absorption, below the Tauc gap or under 0.25 eV in r²SCAN. A nearly gapless cell's index can be a fifth from the others'.", "check_against_measurements": {"summary": "Against measurements on chalcogenide films and glasses, this method's mean error, and its root-mean-square error in a change, were: density 3% low and 4% (32 cases, and 1 with no value); Young's modulus 14% low and 20% (32 cases); index 7% high and 11% (18 cases); dielectric constant κ 4% high and 24% (8 cases, and 2 with no value); Tauc gap 22% low and 29% (27 cases). Over amorphous materials of all sorts, they were 1% high and 2% for 50 bond lengths, and 1% high and 13% for 53 coordination numbers. Between like materials the Tauc gap did no better than predicting no change. There were too few cases to judge dielectric constant κ. No formation energy or thermal conductivity was compared.", "properties": {"density": {"bar": "met", "least_change_taken_as_resolved": "10%"}, "Young's modulus": {"bar": "missed, with an error in a change of 20%, against a bar of 13% and 44% for predicting no change", "least_change_taken_as_resolved": "22%"}, "refractive index": {"bar": "missed, with an error in a change of 11%, against a bar of 3.5% and 22% for predicting no change", "least_change_taken_as_resolved": "13%"}, "mean bond length": {"bar": "missed, with an error in a change of 2.7% among films, against a bar of 2% and 22% for predicting no change", "least_change_taken_as_resolved": "4%"}, "mean coordination number": {"bar": "missed, with an error in a change of 13% (15% among films), against a bar of 10% and 69% for predicting no change", "least_change_taken_as_resolved": "17%"}}, "failed": {"Tauc gap, between like materials": "an error in a change of 29%, against a bar of 9% and 24% for predicting no change"}}, "atoms_in_the_cell": {"Ge": 26, "Si": 7, "Te": 67}, "density_g_per_cm3": 4.994, "youngs_modulus_gpa": 17.891, "mean_coordination": 2.68, "mean_bond_length_angstrom": 2.626, "formation_energy_ev_per_atom": 0.045, "refractive_index": 3.792, "tauc_gap_ev": 0.701, "bulk_modulus_gpa": 14.778, "shear_modulus_gpa": 6.891, "hse06_gap_between_levels_at_gamma_ev": 0.819, "failures": ["It gave no response to a field. Its ε∞ was very uneven or far too large, as a level in the gap can make it, and is left out."], "structure_from_the_learned_potential": {"cubic_cell_side_angstrom": 15.04, "positions_angstrom": {"Ge": [[3.007, 12.885, 3.214], [0.804, 9.856, 7.661], [5.397, 14.027, 9.347], [4.314, 8.646, 6.227], [8.435, 12.183, 14.94], [14.935, 10.483, 11.712], [8.414, 6.985, 12.115], [8.459, 7.655, 4.389], [9.849, 8.987, 9.191], [4.174, 1.968, 3.164], [0.646, 10.978, 0.429], [7.574, 4.329, 4.414], [11.28, 13.866, 3.803], [2.074, 3.092, 12.937], [10.964, 3.263, 6.081], [3.414, 3.796, 7.105], [2.912, 0.129, 11.722], [10.423, 10.395, 2.169], [7.601, 6.51, 0.907], [1.748, 6.169, 6.67], [1.449, 7.648, 9.957], [2.847, 3.564, 0.289], [13.341, 7.82, 14.169], [11.53, 1.039, 2.579], [1.444, 4.337, 10.833], [9.274, 7.54, 14.387]], "Si": [[10.996, 14.769, 10.569], [6.163, 5.232, 14.471], [5.753, 12.709, 12.717], [11.508, 0.91, 14.22], [5.815, 1.323, 6.365], [12.509, 14.981, 7.09], [14.665, 3.183, 6.886]], "Te": [[12.823, 8.946, 11.881], [10.203, 10.036, 14.599], [5.983, 6.695, 6.775], [0.633, 0.965, 12.672], [2.805, 6.112, 0.987], [3.26, 9.493, 8.5], [8.478, 9.968, 5.914], [6.896, 0.777, 10.584], [0.557, 4.505, 4.989], [10.176, 0.86, 6.703], [9.976, 2.011, 10.843], [1.333, 2.612, 8.753], [12.007, 2.832, 12.656], [13.474, 0.795, 0.794], [2.84, 14.289, 9.279], [2.039, 9.162, 12.192], [14.421, 0.928, 5.79], [7.353, 1.746, 4.363], [4.017, 10.525, 2.811], [4.95, 14.453, 2.628], [3.478, 13.377, 13.482], [9.024, 4.829, 2.274], [2.561, 7.655, 4.62], [6.449, 14.01, 6.973], [2.208, 13.088, 5.723], [14.695, 12.341, 13.505], [7.516, 14.495, 12.994], [6.343, 10.78, 14.184], [5.099, 5.208, 4.514], [4.198, 6.6, 13.664], [12.055, 12.39, 1.81], [9.573, 1.011, 0.813], [11.483, 13.798, 12.862], [7.288, 9.01, 8.547], [10.271, 6.701, 10.335], [1.748, 2.018, 1.989], [4.258, 2.367, 11.726], [14.696, 11.528, 9.315], [12.396, 12.762, 5.912], [14.32, 5.821, 10.978], [10.971, 8.269, 3.423], [9.12, 5.078, 6.407], [5.457, 3.037, 0.409], [10.355, 11.004, 10.852], [14.556, 7.609, 7.519], [5.517, 10.789, 5.47], [6.4, 8.33, 11.255], [11.425, 6.114, 14.684], [12.597, 4.113, 7.955], [6.691, 8.392, 2.376], [11.999, 3.378, 3.675], [14.223, 3.807, 14.885], [3.404, 5.838, 10.068], [11.052, 9.011, 6.934], [14.002, 9.115, 1.266], [0.612, 10.875, 5.304], [5.935, 11.751, 10.412], [3.027, 10.083, 0.148], [8.698, 13.707, 3.994], [0.62, 12.938, 2.163], [5.87, 2.998, 8.194], [7.693, 4.52, 12.614], [13.273, 14.996, 9.48], [8.005, 11.418, 2.562], [9.484, 13.173, 9.297], [3.356, 1.332, 5.709], [0.273, 6.087, 13.649]]}}, "structure_relaxed_by_dft": {"cubic_cell_side_angstrom": 15.234, "positions_angstrom": {"Ge": [[3.035, 12.95, 3.368], [1.017, 10.066, 8.016], [5.554, 14.211, 9.396], [4.296, 8.651, 6.465], [8.616, 12.373, 15.087], [15.126, 10.722, 12.089], [8.581, 7.099, 12.346], [8.573, 7.729, 4.406], [9.831, 9.181, 9.354], [4.345, 1.901, 3.115], [0.606, 11.134, 0.524], [7.689, 4.375, 4.479], [11.295, 14.049, 3.744], [2.072, 3.161, 13.028], [11.123, 3.232, 6.094], [3.68, 3.834, 6.939], [2.997, 0.238, 11.75], [10.537, 10.484, 2.172], [7.773, 6.572, 0.939], [1.771, 6.016, 7.015], [0.91, 7.706, 10.359], [2.87, 3.645, 0.216], [13.571, 7.885, 14.374], [11.682, 1.006, 2.519], [1.464, 4.372, 10.903], [9.471, 7.596, 14.62]], "Si": [[11.169, 14.958, 10.634], [6.314, 5.365, 14.682], [5.83, 13.018, 12.845], [11.752, 0.885, 14.289], [5.98, 1.241, 6.361], [12.663, 15.145, 7.124], [14.826, 3.19, 6.988]], "Te": [[13.061, 9.127, 12.134], [10.307, 10.106, 14.79], [6.099, 6.773, 6.919], [0.674, 1.007, 12.686], [2.749, 6.21, 0.855], [3.473, 9.65, 8.775], [8.549, 10.055, 5.945], [6.944, 0.843, 10.631], [0.527, 4.555, 5.126], [10.334, 0.816, 6.702], [10.116, 1.991, 11.01], [1.375, 2.726, 8.789], [12.252, 2.79, 12.698], [13.657, 0.722, 0.751], [3.001, 14.597, 9.29], [1.94, 9.182, 12.646], [14.585, 0.924, 5.879], [7.521, 1.772, 4.38], [4.004, 10.527, 3.008], [4.949, 14.501, 2.602], [3.508, 13.662, 13.504], [9.146, 4.859, 2.333], [2.511, 7.604, 4.945], [6.617, 14.118, 6.998], [2.263, 13.324, 5.866], [14.829, 12.575, 13.869], [7.6, 14.791, 13.071], [6.345, 11.191, 14.474], [5.202, 5.263, 4.617], [4.368, 6.806, 13.899], [12.123, 12.513, 1.792], [9.799, 1.072, 0.663], [11.676, 13.964, 12.912], [7.244, 9.063, 8.74], [10.394, 6.916, 10.508], [1.867, 2.131, 2.007], [4.32, 2.487, 11.859], [15.077, 11.733, 9.669], [12.508, 12.988, 5.8], [14.392, 5.747, 11.152], [11.076, 8.348, 3.43], [9.319, 5.067, 6.43], [5.476, 3.181, 0.345], [10.251, 11.185, 11.003], [14.905, 7.806, 7.89], [5.403, 10.767, 5.379], [6.586, 8.525, 11.534], [11.662, 6.158, 14.837], [12.717, 4.083, 8.015], [6.818, 8.463, 2.373], [12.177, 3.315, 3.683], [14.422, 3.774, 15.066], [3.115, 6.224, 10.19], [11.022, 9.245, 7.079], [14.244, 9.163, 1.308], [0.638, 11.097, 5.682], [6.069, 11.969, 10.567], [2.96, 10.338, 15.126], [8.699, 13.904, 3.863], [0.602, 12.956, 2.39], [5.997, 2.931, 8.187], [7.814, 4.627, 12.799], [13.439, 15.186, 9.512], [8.125, 11.531, 2.513], [9.615, 13.37, 9.382], [3.498, 1.355, 5.678], [0.266, 6.047, 13.828]]}}, "run_times": ["melt and quench on a learned NEP in LAMMPS, and an anneal on PET-MAD-S 1.6, 6 runs (100 atoms): 783 to 1,145 s each on 4 vCPUs (AMD EPYC, Intel Xeon).", "r²SCAN+rVV10 relaxation in VASP, 6 runs (100 atoms): 620 to 1,574 s each on 16 vCPUs (AMD EPYC, Intel Xeon).", "r²SCAN response to a field in VASP, 2 runs (100 atoms): 1,472 to 2,142 s each on 16 vCPUs (AMD EPYC, Intel Xeon).", "r²SCAN+rVV10 force constants in VASP, 2 runs (100 atoms): 478 to 534 s each on 16 vCPUs (AMD EPYC).", "r²SCAN+rVV10 elastic constants in VASP, 6 runs (100 atoms): 1,007 to 1,399 s each on 16 vCPUs (AMD EPYC, Intel Xeon).", "HSE06 levels in VASP, 4 runs (100 atoms): 198 to 309 s each on 16 vCPUs (AMD EPYC, Intel Xeon).", "r²SCAN optical spectrum in VASP, 4 runs (100 atoms): 424 to 937 s each on 16 vCPUs (AMD EPYC, Intel Xeon).", "r²SCAN response to a field in VASP, with no result, 2 runs: 73 to 139 s each on 16 vCPUs (AMD EPYC, Intel Xeon)."]}